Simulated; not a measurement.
{"formula": "Tl3AgMn2Cl9", "space_group": "P-3m1", "property": "magnetic ground state among collinear orders", "method": {"name": "r²SCAN+U+rVV10 (U = 1.7 eV on Mn)", "program": "dft", "known_error": "On oxides and halides with a U in our tests, it told rightly whether a magnet has a net moment or is an antiferromagnet in 158 of 184, missed measured ordered moments by 0.3 μB on average, and gave an order to 10 of 11 that really have none. Its competing phases and elements may have used any of our builds. Put on one zero, their energies agreed within 0.13 meV per atom in nine of ten, but about one magnetic run in fifty ended in another state."}, "notes": ["The moments are spins alone, and a site's is that within a sphere whose radius is about 0.4 of its atom's shortest bond.", "The values with spin–orbit coupling rest on a further run, with no atom moved and the spins started along c. All the others leave it out.", "The polarisation is averaged over about 0.1 eV."], "caution": "Some of these results are doubtful; see the notes after them.", "values": {"magnetic_order": "ferromagnetic", "kind_of_order_is_decided_in_this_method": true, "net_moment_μB_per_formula_unit": 9.0, "magnetisation_T": 0.28, "site_moments_μB": {"Ag": -0.19, "Mn": 4.27}, "spin_polarisation_at_fermi_level_percent": 100, "whole_band_gap_of_the_insulating_spin_eV": 4.21, "with_spin_orbit": {"sizes_of_spin_moments_μB": {"Ag": 0.19, "Mn": 4.27}, "net_spin_moment_μB_per_formula_unit": 9.0}, "without_it_on_the_same_k_points": {"sizes_of_spin_moments_μB": {"Ag": 0.19, "Mn": 4.27}, "net_spin_moment_μB_per_formula_unit": 9.0}, "list_of_orders": [{"order": "parallel spins", "energy_meV_per_magnetic_atom": 0}, {"order": "spins opposed in all of the Mn–Mn pairs at 4.98 Å and none at 7.09 Å", "energy_meV_per_magnetic_atom": 47}, {"order": "spins opposed in none of the Mn–Mn pairs at 4.98 Å and all at 7.09 Å", "energy_meV_per_magnetic_atom": 71}, {"order": "spins opposed in 1/3 of the Mn–Mn pairs at 4.98 Å and 2/3 at 7.09 Å", "energy_meV_per_magnetic_atom": 80}]}, "structure": {"cell": {"a": 7.056, "c": 8.664}, "sites": [["Tl", "1a", 0, 0, 0], ["Tl", "2d", "1/3", "2/3", 0.346], ["Ag", "1b", 0, 0, 0.5], ["Mn", "2d", "1/3", "2/3", 0.8349], ["Cl", "3e", 0.5, 0, 0], ["Cl", "6i", 0.171, 0.829, 0.674]], "relaxed_in": "r²SCAN+U+rVV10 (U = 1.7 eV on Mn)", "starting_structure": "a calculated one from the Alexandria database"}, "ground_state": {"method": "r²SCAN+U+rVV10", "program": "dft", "energy_above_hull_meV_per_atom": 17}, "notes_on_the_results": {"notes": ["By their coarse meshes of k-points, the list's energies can be several meV off.", "The pairs that Cl bridges at over 140° are Mn–Cl–Mn at 4.98 Å (180°), all parallel; and Ag–Cl–Mn at 5.00 Å (179°), all opposed.", "This is the lowest state found from 11 collinear starts. The list's distances and energies, per Mn, are from rougher runs with fewer k-points, on the structure relaxed from parallel spins. With the two compared states relaxed and with the full k-points, the best other state lies 38 meV per Mn higher. The list leaves out further states, from +82 up.", "The electrons with a U may settle in several states, and this is the lowest that a search found in this cell.", "The ground state's Fermi level lies about 0.6 eV below a gap of about 2.7 eV, with 1 hole between them for every 15 atoms. It is a half-metal, with its gap in the minority spin.", "The crystal comes out as a metal with its U, which suits insulators: a U favours moments, and an order of charges or orbitals that would open a gap can be missed."]}}